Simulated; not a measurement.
{"formula": "W2N", "space_group": "P6_3/mmc", "property": "band gap", "method": {"name": "HSE06, without phonons or spin–orbit coupling", "program": "dft", "known_error": "In our tests HSE06 closed several narrow gaps, of up to 0.3 eV, and an optical one of 0.75 eV. A zero can also be false where the real crystal has a lower symmetry."}, "notes": ["The calculation keeps the crystal's symmetry, so it could miss a gap that needs orbitals or charges to order, or atoms to pair."], "structure": {"cell": {"a": 2.85, "c": 10.33}, "sites": [["W", "4f", "1/3", "2/3", 0.6118], ["N", "2c", "1/3", "2/3", 0.25]], "relaxed_in": "r²SCAN", "starting_structure": "a calculated one from the Alexandria database"}, "values": {"band_gap_eV": 0.0, "band_gap_with_spin_orbit_eV": null}, "ground_state": {"method": "r²SCAN", "program": "dft", "energy_above_hull_meV_per_atom": 72, "band_gap_eV": 0.0, "band_gap_with_spin_orbit_eV": 0.0, "magnetic_order": "none"}, "notes_on_the_results": {"notes": ["HSE06 with spin–orbit coupling wasn't run, since so plain a metal would have no gap with it either."]}, "run_times": {"this_property": ["HSE06 single point with band energies (6 atoms, 300 k-points, bands at 6 k-points): 37 s on 16 vCPUs (AMD EPYC).", "HSE06 single point (6 atoms, 300 k-points): 13 s on 16 vCPUs (Intel Xeon).", "Together these used 13 vCPU-minutes."]}}